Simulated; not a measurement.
{"formula": "KMnF3", "space_group": "Pm-3m", "property": "relaxed structure and ground state", "method": {"name": "AM05", "program": "VASP 6.6.1", "in_general": "The crystal is relaxed with density functional theory in VASP, a plane-wave PAW code, using AM05, a GGA functional, with spin. DFT starts from a learned potential's guess (PET-MAD or PET-OMat) where that lies near the starting structure, and from the starting structure too where the guess goes far. A few collinear magnetic orders are tried wherever a moment survives, and the relaxation keeps the starting symmetry unless such an order lowers it. All this is at 0 K, for perfectly ordered crystals, without zero-point energy, spin–orbit coupling, a Hubbard U or long-range dispersion forces. VASP gives the energies, forces and stresses, and our own optimiser moves the atoms and the cell, with the stress corrected for the finite cutoff."}, "structure": {"cell": {"a": 4.193}, "sites": [["K", "1a", 0, 0, 0], ["Mn", "1b", 0.5, 0.5, 0.5], ["F", "3c", 0, 0.5, 0.5]], "relaxed_in": "AM05", "starting_structure": "a measured one from the Crystallography Open Database", "before_relaxation": {"space_group": "Pm-3m", "cell": {"a": 4.189}, "sites": [["K", "1a", 0, 0, 0], ["Mn", "1b", 0.5, 0.5, 0.5], ["F", "3c", 0, 0.5, 0.5]]}}, "values": {"volume_Å3_per_atom": 14.74, "density_g_per_cm3": 3.4, "band_gap_eV": 2.49, "least_direct_gap_eV": 2.66, "magnetic_order": "antiferromagnetic", "net_spin_moment_μB_per_formula_unit": 0.0, "largest_atomic_spin_moment_μB": 4.1}, "measured": ["Measured at 298 K: a = 4.189 Å (Ivanov et al., Acta Crystallographica B, 2004; COD 2102562). The relaxed volume is 0.3% larger."], "notes_on_the_results": {"notes": ["Relaxed KMnF₃: space group Pm-3m, 5 atoms in the primitive cell, 14.74 Å³ per atom, 3.40 g/cm³", "Neighbours: K has 12 F at 2.96 Å [KF₁₂ cuboctahedron]. Mn has 6 F at 2.10 Å [MnF₆ octahedron]. F has 2 Mn at 2.10 Å (180° apart) and 4 K at 2.96 Å. The shortest K–Mn distance is 3.63 Å.", "Elemental F couldn't be calculated in AM05, so there is no formation energy.", "Magnetism: antiferromagnetic, with no net moment. Spins are opposed in all of the Mn–Mn pairs at 4.19 Å and in none at 5.93 Å. The spins form alternating (111) layers, 2.4 Å apart. The pairs that F bridges at over 140° are Mn–F–Mn at 4.19 Å (180°), all opposed. The moments within atomic spheres, whose radii are about 0.4 of each atom's shortest bond and so grow with it, are Mn ±4.10 μB.", "This is the lowest state found from four collinear starts. On the structure relaxed from parallel spins, rougher runs with fewer k-points give the states these energies in meV per Mn, by the share of Mn–Mn pairs that are opposed: this order (all at 4.21 Å), −74; 2/3 at 4.21 Å, −52; 1/3 at 4.21 Å, −28; parallel, 0. With each relaxed and with the full k-points, this state lies 79 meV per Mn below parallel spins.", "Band gap (AM05): 2.49 eV, indirect. The least direct gap is 2.66 eV. That is in the zone of the magnetic cell, which is twice as large as the crystal's primitive cell and folds its bands."]}, "run_times": {"this_calculation": ["VASP, AM05 single point, 9 runs (spin-polarised): from 19 s (5 atoms, 54 k-points, light settings) to 40 s (10 atoms, 5×5×5 k-mesh) on 16 vCPUs, summing to 4.1 min.", "The learned potential PET-OMat, finite-difference Hessian to precondition DFT's relaxation, 2 runs: 11 s (5 atoms) and 11 s (10 atoms) on 4 vCPUs (AMD EPYC).", "VASP, AM05 relaxation, 2 runs (spin-polarised, 3 steps): 42 s (5 atoms, 54 k-points) and 59 s (10 atoms, 3×3×3 k-mesh) on 16 vCPUs (AMD EPYC).", "VASP, AM05 single point with band energies (10 atoms, 5×5×5 k-mesh, bands at 45 k-points, spin-polarised): 96 s on 16 vCPUs (AMD EPYC).", "Together these used 2.0 vCPU-hours."]}}